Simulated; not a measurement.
{"formula": "Na2BaPuCl8", "space_group": "P2/m", "property": "Bader charges", "method": {"name": "r²SCAN+U (U = 1 eV on Pu), with Bader's analysis of the density", "program": "our DFT code", "known_error": "In our tests on over 100 crystals, our DFT code's and VASP's mean charges of an element differed by 0.01 e in the median, and by about 0.3 e at most, in perchlorates, where our DFT code's match a calculation with all the electrons."}, "notes": ["Sites are numbered by element in the order of the structure's list, and are given only where an element's atoms differ by 0.05 e or more.", "A Bader charge is not an oxidation state: in a salt it's usually smaller, and in an alloy it also counts how the atoms share the space.", "Our own script averages the atoms' charges, and gives any maximum of the density on a bond between two like atoms of a non-metal or metalloid to those atoms.", "The values leave out spin–orbit coupling.", "The remaining notes are on the crystal's structure and ground state.", "r²SCAN+U can choose the wrong magnetic order, or give one to a crystal that really has none."], "caution": "The crystal's structure or ground state is in some doubt; see the notes after the results.", "values": {"mean_charges_e": {"Na": 0.9, "Ba": 1.64, "Pu": 2.31, "Cl": -0.72}, "charges_of_unlike_sites_e": {"Cl1": -0.84, "Cl2": -0.66, "Cl3": -0.69}, "mean_basin_volumes_Å3": {"Na": 10.1, "Ba": 28.1, "Pu": 18.1, "Cl": 36.2}}, "structure": {"cell": {"a": 6.197, "b": 8.914, "c": 6.637, "beta": 89.1}, "sites": [["Na", "2i", 0, 0.2381, 0], ["Ba", "1g", 0.5, 0, 0.5], ["Pu", "1h", 0.5, 0.5, 0.5], ["Cl", "2m", 0.1106, 0, 0.7618], ["Cl", "2n", 0.1706, 0.5, 0.7469], ["Cl", "4o", 0.3475, 0.289, 0.2664]], "relaxed_in": "r²SCAN+U (U = 1 eV on Pu)", "starting_structure": "a calculated one from the Alexandria database"}, "ground_state": {"method": "r²SCAN+U", "program": "our DFT code", "energy_above_hull_meV_per_atom": 68, "magnetic_order": "ferromagnetic", "kind_of_order_is_decided_in_this_method": false}, "notes_on_the_results": {"notes": ["The basins leave out 3% of the cell, where the density is under 0.001 electrons per bohr³.", "The remaining notes are on the crystal's structure and ground state.", "The ground state's moments on plutonium are the spins alone, without the orbital moments that spin–orbit coupling brings. The real moments on plutonium, and their order, may be quite different, or they may vanish.", "The magnetic order is undecided, since the lowest states are too close to rank with confidence."]}, "run_times": {"this_property": ["Our DFT code, r²SCAN+U single point with Bader charges (12 atoms, 96 k-points, spin-polarised): 48 s on 16 vCPUs (Intel Xeon)."]}}